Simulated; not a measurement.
{"property": "XPS core-level shifts at a defect", "host": "monoclinic HfO₂", "formula": "HfO2", "space_group": "P2_1/c", "defect": "In on a site of Hf next to Mg on a site of Hf", "symbol": "In_Hf–Mg_Hf(-1)", "charge": -1, "series": ["Core-level shifts of In in monoclinic HfO₂", "Core-level shifts of Mg in monoclinic HfO₂", "Core-level shifts of the host's atoms around a guest on a site of Hf next to Mg on a site of Hf in monoclinic HfO₂"], "method": "Every value is calculated by DFT, and not measured, in the plane-wave PAW program VASP 6.6.1. The cell has 144 sites, on a lattice from r²SCAN in our DFT code, with one mean-value k-point, a cutoff of 410 eV and the PAW files Hf_sv_GW, In_d, Mg_GW and O. The start is the lowest state of this charge in an earlier search of many sites, shapes and spins, in r²SCAN and HSE06. Its relaxation is in the meta-GGA r²SCAN, as a closed shell. That state's bonds, charges and core levels are used to choose at most three atoms, within 5.5 Å of the defect. On that structure, r²SCAN, the screened hybrid HSE06 and the GGA PBEsol give each one's binding energy as the difference of two total energies (ΔSCF), without and with a whole core hole. Its electron leaves the cell, the valence electrons relax, and the atoms and the other core electrons are held. The hole has no spin, and there is no spin–orbit coupling. Such an energy holds a constant of the PAW file, so only its shift is given, from a reference in the same supercell. Our own code aligns each cell with the perfect one by its far atoms' core levels, and takes out the potential of a charged defect's images, as Kumagai and Oba's point charges (Phys. Rev. B 89, 195205) in the crystal's calculated static permittivity. Bader charges are from critic2, with the smooth valence density summed in the whole density's basins, so they can differ from all-electron ones. The warm-ups start from neutral atoms' density, which in a charged cell draws a harmless warning from VASP's mixer (BRMIX).", "definitions": "A positive shift is to a higher binding energy. It's that between two peaks of one sample, with one Fermi level, in the limit of few defects. A defect that moves the Fermi level also moves all the peaks together, which isn't counted. A charged defect's own potential is counted, with no screening by free carriers or by a nearby defect of the other sign. The initial-state part is from the Kohn–Sham core level in the ground state, and the screening part is the rest, which is negative where the electrons screen the hole better than at the reference. The final state is the one that an SCF with a closed shell reached, and there are no satellites, widths or intensities. Few atoms lie beside a dilute defect, so a shift doesn't show that its peak could be seen. A small v is a vacancy.", "lab_check": "This method missed its lab check, whose mark was a mean miss of 25%. On 36 shifts of a host's atom with one or two known bonds changed, r²SCAN's mean miss was 0.63 eV, or 56% of the measured shifts' mean size (59% in HSE06 and 52% in PBEsol). Of the 34 that were measured at 0.3 eV or more, it gave 33 the right sign and 1 almost no shift, but it gave the smaller shift of Si–H in silicon the wrong sign. All are lines of O, C, Si, Ge or As, so no metal's line was checked, and none was measured at a lone defect in a bulk crystal. They are of the same bond at a surface, at an interface or in a film, where its strain, screening and charge differ. Our shift was too large in 13 of the 14 where our defect was charged (mostly O–H), and too small in 15 of the 22 where it was neutral. On 6 shifts between two forms of a guest, mostly in heavily doped or implanted samples, r²SCAN's mean miss was 2.55 eV (89%), with every sign right. Most of that miss is from two shifts in SiO₂ between forms of opposite charge, which it made about 2.5 times too large.", "known_error": "In our tests in r²SCAN, a cell about twice as large moved 35 shifts at 16 charged defects by a mean 0.02 eV (1.5% of their mean size) and at most 0.08, and 12 shifts at 6 neutral ones by a mean 0.04 eV (6%) and at most 0.15, at a deep defect in silicon. A cutoff of 600 eV with harder PAW files for the light elements moved 20 shifts by a mean 0.01 eV (0.7%). Like atoms' core levels in the perfect cells differ by up to 0.04 eV, and mostly by under 0.01, so a shift of under 0.1 eV means little. Searching 61 defects again, with three times the random moves, found a lower state at 7 of their 183 stable charges (4%).", "notes": ["In our test on one pair of gas molecules, the frozen core of this PAW file for Mg made the Mg 2p shift 13% larger than all-electron ΔSCF's in PySCF."], "lines": [{"line": "In 3d", "atom": "In1", "which": "the defect's own In", "neighbours_in_r²SCAN": "6 O at 2.09 to 2.32 Å", "Bader_charge_in_r²SCAN_e": 1.97, "against": "the line of In_Hf(-1) in the same crystal", "shift_eV": {"r²SCAN": 0.27, "HSE06": 0.29, "PBEsol": 0.27}, "agreement_between_methods": "The three methods agree on the sign. They span 0.02 eV, or 7% of their mean size.", "parts_in_r²SCAN_eV": {"initial_state": 0.3, "screening": -0.03}, "alignment_and_images_included_in_r²SCAN_eV": -0.08, "reference_sites_in_r²SCAN": [{"neighbours": "7 O at 2.10 to 2.39 Å", "Bader_charge_e": 2.01}]}, {"line": "Mg 2p", "atom": "Mg2", "which": "the defect's own Mg", "neighbours_in_r²SCAN": "7 O at 2.03 to 2.31 Å", "Bader_charge_in_r²SCAN_e": 1.71, "against": "the line of Mg_Hf(-2) in the same crystal", "shift_eV": {"r²SCAN": 0.43, "HSE06": 0.46, "PBEsol": 0.4}, "agreement_between_methods": "The three methods agree on the sign. They span 0.06 eV, or 14% of their mean size.", "parts_in_r²SCAN_eV": {"initial_state": 0.43, "screening": 0.0}, "alignment_and_images_included_in_r²SCAN_eV": 0.21, "reference_sites_in_r²SCAN": [{"neighbours": "7 O at 2.01 to 2.49 Å", "Bader_charge_e": 1.71}]}, {"line": "O 1s", "atom": "O4", "which": "the O whose bonds the defect changes most, or one of several such, which is on or near a site of its own, 2.1 Å from the nearest part of the defect", "neighbours_in_r²SCAN": "1 O at 1.50 Å, 1 Mg at 2.06 Å and 1 Hf at 2.21 Å", "Bader_charge_in_r²SCAN_e": -0.74, "against": "the line of O on the same kind of site in the perfect crystal", "note": "With the hole the lowest empty level lies only 0.17 eV in PBEsol above the highest filled one, at this k-point, and the far atoms feel only part of the charge that they do of a hole in the perfect crystal (71% in PBEsol). So some charge may have fallen towards that hole, or another final state may lie close by, and this shift is less sure.", "shift_eV": {"r²SCAN": 1.93, "HSE06": 2.07, "PBEsol": 1.77}, "shift_from_the_mean_line_of_all_its_sites_eV": {"r²SCAN": 1.69, "HSE06": 1.81, "PBEsol": 1.53}, "agreement_between_methods": "The three methods agree on the sign. They span 0.30 eV, or 16% of their mean size.", "parts_in_r²SCAN_eV": {"initial_state": 1.79, "screening": 0.14}, "alignment_and_images_included_in_r²SCAN_eV": -0.26, "reference_sites_in_r²SCAN": [{"share": 0.5, "neighbours": "4 Hf at 2.14 to 2.25 Å", "Bader_charge_e": -1.35, "shift_from_the_mean_eV": 0.24}, {"is_this_atom's": true, "share": 0.5, "neighbours": "3 Hf at 2.04 to 2.14 Å", "Bader_charge_e": -1.29, "shift_from_the_mean_eV": -0.24}]}], "structure_in_r²SCAN": {"shape": "One In lies on a 7-fold site of Hf, with 6 O at 2.09 to 2.32 Å. One Mg lies on a 7-fold site of Hf, with 7 O at 2.03 to 2.31 Å. Those two atoms are 3.59 Å apart. Of the host's other atoms, these have drawn together: O–O from 2.79 to 1.50 Å.", "largest_force_eV_per_Å": 0.02, "triplet_above_the_closed_shell_at_this_structure_and_k_point_eV": 3.19, "nearest_and_most_shifted_atoms": {"columns": "atom, x, y and z (Å from the defect's middle), Bader charge (e), and initial-state shift (eV; Hf 4f, In 3d, Mg 2p and O 1s) from its own site in the perfect crystal, or for one of the defect's own atoms from its reference", "rows": ["In1 0.229 -1.205 -1.310 +1.97 +0.30", "Mg2 -0.228 1.205 1.310 +1.71 +0.43", "O3 -0.837 2.539 -0.098 -1.38 -0.65", "O4 0.951 -0.470 1.491 -0.74 +1.79", "O5 1.575 2.140 1.683 -1.32 -0.62", "O6 2.010 -2.173 -0.810 -1.28 +0.02", "O7 1.437 0.404 -1.936 -1.29 -0.30", "O8 -0.425 -2.668 -2.715 -1.33 -0.20", "O9 -1.268 2.583 2.565 -1.37 -0.45", "O10 -1.255 -0.049 -0.262 -1.36 -0.60", "O11 -0.826 -2.760 -0.027 -1.34 -0.31", "O12 -1.724 -0.122 2.428 -1.37 -0.58", "O13 0.880 -0.023 2.916 -0.77 +2.18", "O14 -0.913 -0.067 -2.972 -1.34 -0.46", "Hf15 -2.366 3.578 0.925 +2.64 -0.28", "Hf16 -1.956 -3.745 -1.677 +2.65 -0.19"]}, "references": {"In_Hf(-1)": "One In lies on a 7-fold site of Hf, with 7 O at 2.10 to 2.39 Å.", "Mg_Hf(-2)": "One Mg lies on a 7-fold site of Hf, with 7 O at 2.01 to 2.49 Å."}, "primitive_cell_Å": ["5.1136 0.0000 -0.0068", "0.0000 5.1816 0.0000", "-0.8647 0.0000 5.2237"], "supercell_matrix": [[-1, 2, -1], [1, 2, 1], [2, -1, -1]], "nearest_image_Å": 12.4}, "run_times": ["r²SCAN relaxation in VASP, with core levels and a triplet's single point, 3 runs (144 atoms): 561 to 991 s each on 16 vCPUs (AMD EPYC).", "r²SCAN relaxation of the perfect cell in VASP, with core levels and Bader charges (144 atoms): 341 s on 16 vCPUs (AMD EPYC).", "r²SCAN single point in VASP, and its Bader charges in critic2, 4 runs (144 atoms): 274 to 371 s each on 16 vCPUs (AMD EPYC).", "r²SCAN single points without a core hole and with each, in VASP, from a semilocal warm-up, 4 runs (144 atoms): 500 to 3,066 s each on 16 vCPUs (AMD EPYC, Intel Xeon).", "HSE06 single point without a core hole, in VASP, from a semilocal warm-up, 4 runs (144 atoms): 1,096 to 2,160 s each on 16 vCPUs (AMD EPYC, Intel Xeon).", "HSE06 single point with a core hole, in VASP, from a semilocal warm-up, 7 runs (144 atoms): 1,114 to 1,906 s each on 16 vCPUs (AMD EPYC, Intel Xeon).", "PBEsol single points without a core hole and with each, in VASP, from a semilocal warm-up, 4 runs (144 atoms): 219 to 776 s each on 16 vCPUs (AMD EPYC).", "PBEsol single point without a core hole, in VASP, from a semilocal warm-up (144 atoms): 222 s on 16 vCPUs (AMD EPYC)."]}